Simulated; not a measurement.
{"formula": "Li2V6O15", "space_group": "C2/m", "property": "Bader charges", "method": {"name": "r²SCAN+U (U = 1 eV on V), with Bader's analysis of the density", "program": "our DFT code", "known_error": "In our tests on over 100 crystals, our DFT code's and VASP's mean charges of an element differed by 0.01 e in the median, and by about 0.3 e at most, in perchlorates, where our DFT code's match a calculation with all the electrons."}, "notes": ["Sites are numbered by element in the order of the structure's list, and are given only where an element's atoms differ by 0.05 e or more.", "A Bader charge is not an oxidation state: in a salt it's usually smaller, and in an alloy it also counts how the atoms share the space.", "Our own script averages the atoms' charges, and gives any maximum of the density on a bond between two like atoms of a non-metal or metalloid to those atoms.", "Electrons between the atoms, as in an electride, count as an atom's unless the density has a maximum there.", "The remaining notes are on the crystal's structure and ground state.", "r²SCAN+U can choose the wrong magnetic order, or give one to a crystal that really has none.", "A U can give moments to a compound with one d electron that really has none, as it does the metal SrVO₃, and VO₂, whose ions really pair."], "caution": "The crystal's structure or ground state is in some doubt; see the notes after the results.", "structure": {"cell": {"a": 15.601, "b": 3.577, "c": 10.147, "beta": 113.12}, "sites": [["Li", "4i", 0.0187, 0, 0.3358], ["V", "4i", 0.1204, 0, 0.1117], ["V", "4i", 0.2905, 0, 0.4151], ["V", "4i", 0.3412, 0, 0.1104], ["O", "2a", 0, 0, 0], ["O", "4i", 0.1176, 0, 0.2699], ["O", "4i", 0.1839, 0, 0.9443], ["O", "4i", 0.2409, 0, 0.5706], ["O", "4i", 0.2702, 0, 0.2294], ["O", "4i", 0.365, 0, 0.9318], ["O", "4i", 0.4019, 0, 0.4959], ["O", "4i", 0.4451, 0, 0.2373]], "relaxed_in": "r²SCAN+U (U = 1 eV on V)", "starting_structure": "a calculated one from the Alexandria database"}, "values": {"mean_charges_e": {"Li": 0.93, "V": 2.29, "O": -1.04}, "charges_of_unlike_sites_e": {"V1": 2.3, "V2": 2.32, "V3": 2.25, "O1": -0.99, "O2": -0.94, "O3": -1.19, "O4": -1.12, "O5": -1.09, "O6": -1.11, "O7": -0.87, "O8": -0.97}, "mean_basin_volumes_Å3": {"Li": 3.9, "V": 6.7, "O": 14.1}}, "ground_state": {"method": "r²SCAN+U", "program": "our DFT code", "energy_above_hull_meV_per_atom": 29, "magnetic_order": "ferromagnetic", "kind_of_order_is_decided_in_this_method": false}, "notes_on_the_results": {"notes": ["The remaining notes are on the crystal's structure and ground state.", "Another structure of this formula, one from the Materials Project in space group C2/m too but with its atoms arranged differently, lies 6 meV per atom below the crystal.", "The magnetic order is undecided, since the lowest states are too close to rank with confidence.", "The ground state's Fermi level lies about 1.1 eV above a gap of about 0.9 eV, with 2 electrons between them for every 23 atoms.", "The crystal comes out as a metal with its U, which suits insulators: a U favours moments, and an order of charges or orbitals that would open a gap can be missed."]}, "run_times": {"this_property": ["Our DFT code, r²SCAN+U single point with Bader charges (23 atoms, 648 k-points, spin-polarised): 3.1 min on 16 vCPUs (Intel Xeon)."]}}